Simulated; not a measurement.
{"formula": "Mg2SiO4", "space_group": "I-42d", "property": "relaxed structure and formation energy", "method": {"name": "r²SCAN", "program": "dft", "known_error": "On oxides and halides in our tests, it missed measured formation enthalpies by 0.07 eV per atom and volumes by 1% on average. Its competing phases and elements may have used any of our builds. Put on one zero, their energies agreed within 0.13 meV per atom in nine of ten, but about one magnetic run in fifty ended in another state."}, "notes": ["A learned potential took the relaxation's first steps, and DFT finished it. No distortion of lower symmetry was looked for, except any that an order of spins or orbitals brings, so the crystal may be unstable against one.", "The hull is built from a list of measured and predicted phases of these elements, in the same method. Most of those were relaxed by a learned potential and then loosely by DFT, which in a few left the potential's cell as it was.", "The formation energy is relative to hcp Mg, diamond Si and O₂ molecules.", "The relaxed crystal is itself among the listed phases, one from the Materials Project.", "The gap in r²SCAN is typically 20 to 30% too narrow, by our tests."], "structure": {"cell": {"a": 6.933, "c": 6.442}, "sites": [["Mg", "8d", 0.3146, 0.25, 0.125], ["Si", "4a", 0, 0, 0], ["O", "16e", 0.016, 0.1992, 0.8652]], "relaxed_in": "r²SCAN", "before_relaxation": {"source": "a calculated one from the Alexandria database", "space_group": "I-42d", "cell": {"a": 7.033, "c": 6.567}, "sites": [["Mg", "8d", 0.3264, 0.25, 0.125], ["Si", "4a", 0, 0, 0], ["O", "16e", 0.0045, 0.1964, 0.8616]]}}, "values": {"formation_energy_eV_per_atom": -3.02, "energy_above_hull_meV_per_atom": 59, "cohesive_energy_eV_per_atom": 5.8, "band_gap_eV": 5.35, "gap_is_direct": false, "least_direct_gap_eV": 5.4, "density_g_per_cm3": 3.02, "volume_Å3_per_atom": 11.06, "magnetic_order": "none", "dimensions_of_bonding": 3, "is_polar": false, "nearest_neighbours_Å": {"Si–O": 1.64, "Mg–O": 1.97}, "neighbours": {"Mg": "6 O (2 at 1.97, 2 at 2.01 and 2 at 2.69 Å)", "Si": "4 O at 1.64 Å [SiO₄ tetrahedron, angles 106 to 116°]", "O": "1 Si at 1.64 Å and 3 Mg (1 at 1.97, 1 at 2.01 and 1 at 2.69 Å)"}, "shortest_distances_of_other_pairs_Å": {"Mg–Si": 2.9, "Mg–Mg": 3.34, "Si–Si": 3.82}, "lowest_mixture_of_other_formulas": [{"formula": "Mg14Si5O24", "space_group": "Pbam", "share_of_atoms": 0.682, "formation_energy_eV_per_atom": -3.043}, {"formula": "MgSiO3", "space_group": "P2_1/c", "share_of_atoms": 0.318, "formation_energy_eV_per_atom": -3.069, "structure_is_from": "the Materials Project"}], "energy_above_that_mixture_meV_per_atom": 31}, "measured": ["Measured on Mg2SiO4 (forsterite, Pnma): band gap 8.4 eV (single crystal).", "Measured on Mg2SiO4 (forsterite, Pnma): band gap 8.7 eV (300 K, normal-incidence specular reflectance).", "Measured on Mg2SiO4 (forsterite, Pnma): band gap 7.8 eV.", "Measured on Mg2SiO4 (forsterite, Pnma): band gap 8.8 eV.", "Measured on Mg2SiO4 (forsterite, Pnma): density 3.22 g/cm³ (specific gravity).", "Measured on Mg2SiO4 (Pnma): density 3.2 g/cm³ (theoretical density).", "Measured on Mg2SiO4 (olivine, Pnma): formation enthalpy -2175.7 kJ/mol, or -3.2214 eV/atom (298.15 K).", "Measured on Mg2SiO4 (forsterite, Pnma): formation enthalpy -2173 kJ/mol (298.15 K).", "Measured on Mg2SiO4 (Pnma): formation enthalpy -2174 kJ/mol (298 K).", "Measured on Mg2SiO4 (Pnma): volume 10.33 Å³/atom (298 K, diffraction).", "Measured on Mg2SiO4 (Pnma): volume 10.37 Å³/atom (diffraction)."], "notes_on_the_results": {"notes": ["Through its 6 O, Mg shares edges with 2 Mg and 2 Si, and corners with 8 Mg (Mg–O–Mg 120 to 129°) and 2 Si. Through its 4 O, Si shares edges with 4 Mg, and corners with 4 Mg.", "The crystal lies 59 meV per atom above another structure of this formula, a measured one (COD 9014297) in space group Pnma. That structure has a formation energy of −3.079 eV per atom and 10.3 Å³ per atom, and is listed with 28 atoms in its primitive cell. On its own mesh of k-points, that structure's gap is 5.7 eV in r²SCAN.", "No moments survive from a start with parallel spins.", "The band gap is indirect, from a point near k = (0.29, 0, 0) to Γ. At their nearest, the two edges' k-points lie 0.26 Å⁻¹ apart. The least direct gap lies at Γ. Here k is in the reciprocal axes of the conventional cell."]}, "run_times": {"relaxation_and_ground_state": ["The learned potential PET-MAD, first guess at the structure, which DFT may not use (14 atoms): 12 s on 4 vCPUs (AMD EPYC).", "r²SCAN single point, 2 runs (14 atoms): 11 s (4×4×4 k-mesh, spin-polarised) and 11 s (256 k-points) on 4 vCPUs (AMD EPYC).", "r²SCAN relaxation (14 atoms, 4×4×4 k-mesh, 6 steps): 14 s on 4 vCPUs (AMD EPYC).", "r²SCAN single point with band energies, 2 runs (14 atoms, 4×4×4 k-mesh): 7 s (bands at 12 k-points) and 13 s (bands at 61 k-points) on 4 vCPUs (AMD EPYC).", "Together these used 4.5 vCPU-minutes."]}}